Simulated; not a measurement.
{"formula": "AgTaS3", "space_group": "Cmcm", "property": "point defect", "of": {"defect": "N on S's site", "site": ["S", "8f", 0, 0.3266, 0.5707]}, "method": {"name": "HSE06 supercell at one k-point, with the atoms held where r²SCAN left them after a search in PBEsol, and corrected for its size", "program": "VASP 6.6.1, with our DFT code for the band gap and the permittivities, and pydefect 0.10.1 for the correction", "known_error": "Only two deep acceptors' levels were checked, which were 0.06 and 0.13 eV deeper than measured; those tests had no host whose gap r²SCAN closes."}, "notes": ["A shallow level's depth isn't the hybrid's own, since the model takes its mass and permittivity from the study in r²SCAN.", "The values leave out spin–orbit coupling.", "The remaining notes are on the crystal's structure and ground state.", "A real form can lie above another if it is made at high pressure or temperature. DFT can also misrank two forms, as r²SCAN puts rutile above anatase, and hcp Co above bcc.", "r²SCAN puts Cu's and Ag's filled d levels too high, so such a compound's gap is typically 0.6 to 1.1 eV too narrow, and can close."], "caution": "Some of these results are doubtful; see the notes after them.", "values": {"host_band_gap_eV": 0.39, "stable_charges": [1, 0], "transition_levels": [{"charges": "+1/0", "above_valence_band_eV": 0.36, "below_conduction_band_eV": 0.03, "kind": "shallow donor"}]}, "structure": {"cell": {"a": 3.387, "b": 14.139, "c": 7.781}, "sites": [["Ag", "4a", 0, 0, 0], ["Ta", "4c", 0, 0.2627, 0.25], ["S", "4c", 0, 0.8962, 0.25], ["S", "8f", 0, 0.3266, 0.5707]], "relaxed_in": "r²SCAN", "starting_structure": "a measured one from the Crystallography Open Database"}, "ground_state": {"method": "r²SCAN", "program": "our DFT code", "energy_above_hull_meV_per_atom": 11, "magnetic_order": "none"}, "notes_on_the_results": {"notes": ["Charges from +1 to −1 were calculated, in a supercell of 50 atoms whose images lie 10.3 Å apart. There, at one mean-value k-point, away from Γ, VASP relaxed ten defect structures with PBEsol, and then, with r²SCAN, the best at each charge that the defect held. A relaxation stops, often at its first step in the second functional, once it is predicted to gain under 4 meV more in the first or 8 meV in the second, and that gain is counted. One that runs out of steps may have up to 50 meV left. The size correction (after Kumagai and Oba) uses a static permittivity of 12 to 20 by axis, from our DFT code's perturbation theory with r²SCAN. That functional gives this crystal next to no gap, so the permittivity is a rough one, from a coarse k-mesh that avoids the points of high symmetry, and with the response to a field in HSE06. Of two sites it is on the one that is lowest at a charge of −1, by 0.03 eV in PBEsol. Its other charges were started only there, and on another site its levels may differ.", "VASP then ran HSE06 on three of the defect's structures and on the perfect cell, with the atoms held. Those are the states that were stable in r²SCAN or might become so, and the hybrid hasn't tested any other charge. The valence-band top is the perfect cell's highest level, moved by r²SCAN's step from its k-point to the true top, and the gap of 0.4 eV is HSE06's by our DFT code.", "As the Fermi level rises through the gap, the defect's charge goes from +1 to 0. (+1/0) is shallow: no deeper state of its electron was found, and a hydrogen-like model with a calculated band mass of 0.47 free-electron masses binds it by roughly 0.027 eV. No negative state was found to be stable in the gap (though the crossing (+1/−1) lies only 0.23 eV inside the conduction band).", "Counting from the valence-band top, the study from r²SCAN's energies, in the same gap, has (+1/0) shallow, about 0.027 eV from the conduction-band bottom by a hydrogen-like model.", "At a charge of +1, it has 3 S at 1.76 to 3.01 Å and 2 Ta at 2.06 Å, where S had 3 Ta at 2.53 to 2.65 Å, 3 S at 2.79 to 2.96 Å and 2 Ag at 3.03 Å (of which 2 Ag are now 3.54 Å away and 1 Ta is now 3.35 Å away), and lies 0.8 Å off the site.", "In HSE06 some of the charge is in a band at a charge of 0, so that state is left out.", "These further numbers aren't settled. A state at a charge of 0 isn't counted, since some of the charge is in a band. If it is counted, then by HSE06's own states, at +1, 0 and −1, (+1/0) lies 0.37 eV inside the conduction band. The energy of so spread an electron depends on the cell. At its one k-point, the perfect crystal's lowest empty level lies 0.53 eV above the conduction-band bottom, and the electron gains up to 0.14 eV by exchange with itself.", "With so narrow a gap in r²SCAN the bands are far from parabolic, so the band mass is rough, and so is a shallow level's depth. Only the nearest neighbours are listed, so longer bonds may be left out.", "In r²SCAN the crystal's bands meet or nearly do, so its step to the valence-band top is rough.", "The remaining notes are on the crystal's structure and ground state.", "The crystal lies 11 meV per atom above another structure of this formula, one from our own calculations in space group P-1."]}, "run_times": {"this_property": ["Our DFT code, r²SCAN single point (10 atoms, 60 k-points): 10 s on 4 vCPUs (Intel Xeon).", "Our DFT code, HSE06 single point with band energies, 2 runs (10 atoms, 80 k-points): 31 s (bands at 1 k-point) and 58 s (bands at 6 k-points) on 16 vCPUs (AMD EPYC).", "Our DFT code, HSE06 single point (10 atoms, 80 k-points): 23 s on 16 vCPUs (AMD EPYC).", "Our DFT code, r²SCAN single point with band energies (10 atoms, 108 k-points, bands at 4 k-points): 14 s on 4 vCPUs (Intel Xeon).", "Our DFT code, r²SCAN DFPT permittivity and Born charges with their ground state, stopped by an error (10 atoms, 60 k-points): 3.4 min on 16 vCPUs (Intel Xeon).", "Our DFT code, HSE06 DFPT permittivity and Born charges with their ground state (10 atoms, 60 k-points): 7.6 min on 32 vCPUs (AMD EPYC).", "Our DFT code, r²SCAN DFPT Γ-point phonons with their ground state (10 atoms, 60 k-points): 8.9 min on 16 vCPUs (Intel Xeon).", "pydefect, finite-size charge corrections, 11 runs: 2 to 3 s each on 4 vCPUs, summing to 23 s.", "Its runs, timed or not, include those on the perfect crystal, and the semilocal search for the defect's structures."]}}